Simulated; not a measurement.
{"formula": "Cs2Hg6S7", "space_group": "P4_2nm", "property": "relaxed structure and ground state", "method": {"name": "r²SCAN+D4", "program": "dft", "in_general": "The crystal is relaxed with density functional theory in a plane-wave PAW code, using r²SCAN+D4, with spin. That is r²SCAN, a meta-GGA functional, with the D4 correction for dispersion forces. DFT starts from a learned potential's guess (PET-MAD or PET-OMat) where that lies near the starting structure, and from the starting structure too where the guess goes far. A few collinear magnetic orders are tried wherever a moment survives, and the relaxation keeps the starting symmetry unless such an order lowers it. All this is at 0 K, for perfectly ordered crystals, without zero-point energy, spin–orbit coupling or a Hubbard U. D4 adds an attraction between pairs of atoms, whose strength goes by their elements, their numbers of neighbours and their estimated charges, and a term for triples. For many elements the pairs' strength can change abruptly with the number of neighbours, which put steps of up to 40 meV per atom in the energies of their measured crystals as we scaled the cells. Such steps turned up with Be, Na, Mg, K, Ca, Cr, Mn, Fe, Co, Ni, Rb, Sr, Tc, Ru, Pd, In, Sn, Cs, Ba, Eu, Re, Os, Tl and Pb, though seldom with some of them. Smaller ones, of up to about 7 meV per atom, also turned up with some of the other elements, most often Mo and W."}, "notes": ["The dispersion term of r²SCAN+D4 can change abruptly with an atom's number of neighbours. As we scaled measured crystals' cells, this put steps of up to 5 meV per atom in the energies of some with Cs. We didn't check this crystal or its elements' references for such a step. One could make its cell and energy wrong."], "structure": {"cell": {"a": 14.069, "c": 4.188}, "sites": [["Cs", "4c", 0.1696, 0.1696, 0], ["Hg", "4c", 0.4019, 0.4019, 0.1101], ["Hg", "8d", 0.0741, 0.6526, 0.0076], ["S", "2a", 0, 0, 0.2875], ["S", "4c", 0.3166, 0.3166, 0.5029], ["S", "8d", 0.0214, 0.3073, 0.5069]], "relaxed_in": "r²SCAN+D4", "starting_structure": "a measured one from the Crystallography Open Database", "before_relaxation": {"space_group": "P4_2nm", "cell": {"a": 14.063, "c": 4.189}, "sites": [["Cs", "4c", 0.1689, 0.1689, 0], ["Hg", "4c", 0.4008, 0.4008, 0.1013], ["Hg", "8d", 0.0741, 0.6525, 0.0085], ["S", "2a", 0, 0, 0.2851], ["S", "4c", 0.3172, 0.3172, 0.5038], ["S", "8d", 0.0207, 0.308, 0.5071]]}}, "values": {"volume_Å3_per_atom": 27.63, "density_g_per_cm3": 6.79, "formation_energy_eV_per_atom": -0.535, "band_gap_eV": 0.97, "least_direct_gap_eV": 0.97, "magnetic_order": "none"}, "measured": ["Measured at 215 K: a = 14.063 Å and c = 4.189 Å (Bugaris and Ibers, Acta Crystallographica E, 2008; COD 2219453). The relaxed volume is 0.1% larger. In the measured cell, the relaxed fractional coordinates put every atom within 0.04 Å of its measured place."], "notes_on_the_results": {"notes": ["Relaxed Cs₂Hg₆S₇: space group P4_2nm, 30 atoms in the primitive cell, 27.63 Å³ per atom, 6.79 g/cm³", "Neighbours: Cs has 7 S at 3.52 to 3.60 Å. Hg1 has 3 S (1 at 2.36, 1 at 2.37 and 1 at 3.06 Å, the nearest two 171° apart) [HgS₃, flat, with angles of 89, 100 and 171°; 3 more S at 3.42 to 3.44 Å]. Hg2 has 4 S (1 at 2.49, 2 at 2.55 and 1 at 2.77 Å) [HgS₄, with angles of 96 to 121°]. S1 has 2 Hg at 2.37 Å (111° apart) and 2 Cs at 3.58 Å. S2 has 4 Hg (1 at 2.36, 2 at 2.77 and 1 at 3.06 Å) and 2 Cs at 3.59 and 3.60 Å. S3 has 3 Hg (1 at 2.49 and 2 at 2.55 Å) and 2 Cs at 3.52 and 3.55 Å. The shortest Hg–Hg distance is 3.90 Å.", "Formation energy: −0.535 eV per atom, from bcc Cs (space group Im-3m), solid Hg (space group R-3m) and orthorhombic S₈ (space group Fddd).", "Magnetism: no moments survive from a start with parallel spins.", "Band gap (r²SCAN+D4): 0.97 eV, direct, at Γ."]}, "run_times": {"this_calculation": ["r²SCAN+D4 single point, 2 runs (30 atoms): 48 s (48 k-points) and 53 s (12 k-points, spin-polarised) on 4 vCPUs (AMD EPYC).", "r²SCAN+D4 single point (30 atoms, 81 k-points): 33 s on 16 vCPUs (AMD EPYC).", "r²SCAN+D4 relaxation (30 atoms, 20 k-points, 6 steps): 28 s on 16 vCPUs (AMD EPYC).", "r²SCAN+D4 single point with band energies, 2 runs (30 atoms, 32 k-points): 21 s (bands at 3 k-points) and 55 s (bands at 45 k-points) on 16 vCPUs.", "Together these used 43 vCPU-minutes."]}}